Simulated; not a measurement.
{"formula": "GeO2", "space_group": "P3_121", "property": "point defect", "of": {"defect": "N on O's site"}, "method": {"name": "r²SCAN supercell at one k-point, searched from several starting structures in PBEsol, corrected for its size, and set against HSE06's band edges", "program": "VASP 6.6.1, with our DFT code for the band edges and the permittivity, and pydefect 0.10.1 for the correction", "known_error": "Twenty-four acceptors' levels were 0.26 eV from measured ones on average, and mostly too deep; formation energies were 0.5 eV off for Schottky and Frenkel pairs, nearly all in halides, and a like calculation of neutral oxygen vacancies was 0.8 eV off."}, "notes": ["Charges from +3 to −1 were calculated, in a supercell of 72 atoms whose images lie 10.0 Å apart. There, at one mean-value k-point, away from Γ, VASP relaxed 34 defect structures with PBEsol, and then, with r²SCAN, the best at each charge that the defect held. A relaxation stops, often at its first step in the second functional, once it is predicted to gain under 4 meV more in the first or 8 meV in the second, and that gain is counted. One that runs out of steps may have up to 50 meV left. The size correction (after Kumagai and Oba) uses a static permittivity of 5.9 to 6.0 by axis.", "The remaining notes are on the crystal's structure and ground state.", "A real form can lie above another if it is made at high pressure or temperature. DFT can also misrank two forms, as r²SCAN puts rutile above anatase, and hcp Co above bcc.", "The gap in r²SCAN is typically 20 to 30% too narrow, by our tests."], "caution": "Some of these results are doubtful; see the notes after them.", "structure": {"cell": {"a": 4.988, "c": 5.676}, "sites": [["Ge", "3a", 0.4511, 0, "1/3"], ["O", "6c", 0.093, 0.6969, 0.4233]], "relaxed_in": "r²SCAN", "starting_structure": "a measured one from the Crystallography Open Database"}, "values": {"stable_charges": null, "transition_levels": null, "formation_energy_with_fermi_level_at_valence_band_top_eV": null, "formation_energy_with_fermi_level_in_mid_gap_eV": null}, "ground_state": {"method": "r²SCAN", "program": "our DFT code", "energy_above_hull_meV_per_atom": 58, "magnetic_order": "none"}, "notes_on_the_results": {"notes": ["The band edges are HSE06's, by our DFT code, 5.5 eV apart. Aligned by the mean electrostatic potential, HSE06's valence-band top lies 0.86 eV below r²SCAN's, and its conduction-band bottom 0.37 eV above r²SCAN's, whose gap is 4.23 eV with the supercell's settings. Unless it is said below, a deep level stays put while those edges move, so its depth changes by that edge's shift.", "The defect's levels aren't settled, since at a charge of +1 the whole cell rearranged. Started from the same rearrangement, the perfect supercell gains nothing that matters in PBEsol, so the rearrangement is the defect's own, and reaches too far for this cell.", "The study goes on without counting those runs of the defect, so none of the numbers below is settled. As the Fermi level rises through the gap, the defect's charge goes from +3 to 0, then −1. (+3/0) lies 1.68 eV above the valence-band top and 3.78 eV below the conduction-band bottom. It takes more than one electron at once (negative U), and there the charge +2 lies 0.02 eV higher and +1 lies 0.99 eV higher. (0/−1) lies 3.50 eV above the valence-band top and 1.97 eV below the conduction-band bottom. A missing state could only deepen the acceptor level.", "At a charge of −1, it has 2 Ge at 1.76 Å, where O had 2 Ge at 1.75 Å, and lies 0.3 Å off the site. At a charge of 0, with one unpaired electron and 84% of the atoms' spin on one N, it has 2 Ge at 1.84 Å, where O had 2 Ge at 1.75 Å. At a charge of +3, it has 1 O at 1.21 Å, where O had 2 Ge at 1.75 Å, and one O atom has moved 1.9 Å towards the defect's site.", "Formation energy, not settled: 2.92 eV with the Fermi level in mid-gap (−2.13 eV at the valence-band top and 0.96 eV at the conduction-band bottom), under the conditions of growth that favour the defect most, with chemical potentials, counted from the elements at 0 K, of −1.03 eV for N and −2.64 eV for O, in equilibrium with elemental Ge and N₂ gas at 1000 K and 1 bar. Where the energy is below zero, the defect would form until it had moved the Fermi level.", "At a charge of −1 the defect can capture a hole from the valence-band top, which frees 3.50 eV. Its luminescence isn't settled, since its levels aren't, so these numbers are only for information. The atoms then move, by 2.7 amu^½ Å in mass-weighted distance, and give 1.08 eV to phonons, so the emission peaks at 2.42 eV. Of that relaxation, 0.32 eV is the correction for the cell's size, mostly for the ions' polarisation beyond it. The motion and its forces are only those within the cell. By the forces that set off that motion, the phonons' mean energy is 68 meV, and so the Huang–Rhys factor is 16. That makes the band 0.64 eV wide at half its height in the cold, and 0.69 eV at 300 K. The two states' parabolas cross 1.4 eV up, which is the classical barrier to capture without light. Any error in HSE06's gap passes into these energies.", "At a charge of +3 and +1 at least one starting structure didn't settle, or rearranged the whole cell, and is left out.", "These further numbers aren't settled. Another state at a charge of +1 isn't counted, since the whole cell rearranged. If it is counted, then by r²SCAN's own states, at +3, +2, +1, 0 and −1, the uncounted state at a charge of +1 misses being stable by 0.20 eV.", "No charge more positive than +3 was calculated, though it may reach one, so a level may be missing, and the formation energy too high. Only the nearest neighbours are listed, so longer bonds may be left out.", "The remaining notes are on the crystal's structure and ground state.", "The crystal lies 58 meV per atom above another structure of this formula, one from the Materials Project in space group P4_2/mnm."]}, "run_times": {"this_property": ["Our DFT code, r²SCAN single point (9 atoms, 100 k-points): 4 s on 4 vCPUs (AMD EPYC).", "Our DFT code, HSE06 single point with band energies (9 atoms, 4×4×4 k-mesh, bands at 3 k-points): 20 s on 16 vCPUs (AMD EPYC).", "Our DFT code, r²SCAN single point with band energies (9 atoms, 144 k-points, bands at 4 k-points): 5 s on 4 vCPUs (AMD EPYC).", "Our DFT code, r²SCAN DFPT Γ-point phonons, permittivity and Born charges with their ground state (9 atoms, 100 k-points, 100-point k-mesh for the density and further k-points of its own for the field's response): 9 s on 16 vCPUs (AMD EPYC).", "pydefect, finite-size charge corrections, 36 runs: 2 to 4 s each on 4 vCPUs (AMD EPYC), summing to 92 s.", "Its runs, timed or not, include those on the perfect crystal, and any on an element, but not those behind its hull of competing phases."]}}